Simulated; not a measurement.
{"series": "added Br, on bare HfN(100)", "what_changes": "the coverage", "about": "These values are gathered from the members' own records, and the series may have further members that aren't given here. A pair of members is compared in the methods that have both. The methods disagree on it if two put it in opposite orders, each by more than any stated margin, and it's otherwise too close to tell if one is within that margin. Signs are counted likewise. A percentage is null where the mean size is within the margin. Agreement between methods doesn't show that they're right.", "quantities": [{"quantity": "the mean energy of 1/2 Br₂(g) → Br(surface), in eV", "methods_and_checks": ["r²SCAN+rVV10, on the lowest structures that a search on learned potentials and DFT's relaxations found. A mean or a change counts from the starting surface. RPBE and rev-vdW-DF2 are single points on the r²SCAN+rVV10 structures and lattice, and of those only rev-vdW-DF2 has dispersion. The cell keeps the untreated lattice, so a modified layer can be strained. Energies have no zero-point, thermal or spin–orbit terms, and none is a barrier. These values haven't been checked against measurements."], "members": [{"member": "1.2 per nm², or 1/8 for each (1×1) cell of the unreconstructed face", "note": "The added atoms lie on the surface, and break none of its back bonds.", "r²SCAN+rVV10": -3.46, "RPBE": -2.81, "rev-vdW-DF2": -3.03}, {"member": "2.5 per nm², or 1/4 for each (1×1) cell of the unreconstructed face", "note": "The added atoms lie on the surface, and break none of its back bonds.", "r²SCAN+rVV10": -3.37, "RPBE": -2.71, "rev-vdW-DF2": -2.96}, {"member": "4.9 per nm², or 1/2 for each (1×1) cell of the unreconstructed face", "note": "The added atoms lie on the surface, and break none of its back bonds. Its own record lists a doubt.", "r²SCAN+rVV10": -3.27, "RPBE": -2.55, "rev-vdW-DF2": -2.87}, {"member": "7.4 per nm², or 3/4 for each (1×1) cell of the unreconstructed face", "note": "The added atoms lie on the surface, and break none of its back bonds. Its own record lists a doubt.", "r²SCAN+rVV10": -3.0, "RPBE": -2.18, "rev-vdW-DF2": -2.62}, {"member": "9.8 per nm², or 1 for each (1×1) cell of the unreconstructed face", "note": "The added atoms lie on the surface, and break none of its back bonds. Its own record lists a doubt.", "r²SCAN+rVV10": -2.69, "RPBE": -1.8, "rev-vdW-DF2": -2.33}, {"member": "14.7 per nm², or 3/2 for each (1×1) cell of the unreconstructed face", "note": "Back bonds broken in the cell: 28. Added atoms that lie beneath a neighbour: 0. Atoms other than H, N, O, S and halogens that lie over 1.2 Å from the starting places that they best match: 4 Hf (up to 4.4 Å; 4 lifted by over 1.5 Å, and at most 3.8). New bonds among the surface's own atoms: 4 Hf–N. Its own record lists a doubt.", "r²SCAN+rVV10": -2.21, "RPBE": -1.6, "rev-vdW-DF2": -1.86}], "agreement": {"margin": 0.03, "all methods": {"on_each_member's_sign": {"agree": 6, "disagree": 0}, "on_each_pair's_order": {"agree": 15, "disagree": 0}}, "RPBE against r²SCAN+rVV10": {"on_each_member's_sign": {"agree": 6, "disagree": 0}, "on_each_pair's_order": {"agree": 15, "disagree": 0}, "mean_difference": 0.725, "mean_absolute_difference_as_percent_of_the_mean_size": 24.2, "mean_absolute_difference_in_changes_between_members_as_percent_of_their_mean_size": 23.0}, "rev-vdW-DF2 against r²SCAN+rVV10": {"on_each_member's_sign": {"agree": 6, "disagree": 0}, "on_each_pair's_order": {"agree": 15, "disagree": 0}, "mean_difference": 0.388, "mean_absolute_difference_as_percent_of_the_mean_size": 12.9, "mean_absolute_difference_in_changes_between_members_as_percent_of_their_mean_size": 6.7}}}, {"quantity": "the change of the work function, in eV", "methods_and_checks": [{"for": ["1.2 per nm², or 1/8 for each (1×1) cell of the unreconstructed face", "2.5 per nm², or 1/4 for each (1×1) cell of the unreconstructed face", "4.9 per nm², or 1/2 for each (1×1) cell of the unreconstructed face", "7.4 per nm², or 3/4 for each (1×1) cell of the unreconstructed face", "9.8 per nm², or 1 for each (1×1) cell of the unreconstructed face"], "about": "r²SCAN+rVV10, on the lowest structures that a search on learned potentials and DFT's relaxations found. A mean or a change counts from the starting surface. RPBE and rev-vdW-DF2 are single points on the r²SCAN+rVV10 structures and lattice, and of those only rev-vdW-DF2 has dispersion. The cell keeps the untreated lattice, so a modified layer can be strained. Energies have no zero-point, thermal or spin–orbit terms, and none is a barrier. These values haven't been checked against measurements."}, {"for": ["14.7 per nm², or 3/2 for each (1×1) cell of the unreconstructed face"], "about": "r²SCAN+rVV10, on the lowest structures that a search on learned potentials and DFT's relaxations found. A mean or a change counts from the starting surface. RPBE and rev-vdW-DF2 are single points on the r²SCAN+rVV10 structures and lattice, and of those only rev-vdW-DF2 has dispersion. The cell keeps the untreated lattice, so a modified layer can be strained. Energies have no zero-point, thermal or spin–orbit terms, and none is a barrier. These values haven't been checked against measurements. A rebuilt layer's shift of levels depends on the structure that its search ended in, which all the methods share. In 76 such layers a second search moved it by a mean 22% (0.24 eV) in r²SCAN+rVV10, and by up to 2 eV, with a change of sign. It moved 78 plain overlayers' shifts by a mean 4%, and seven of those by 0.05 to 0.5 eV."}], "members": [{"member": "1.2 per nm², or 1/8 for each (1×1) cell of the unreconstructed face", "r²SCAN+rVV10": 1.04, "RPBE": 1.12, "rev-vdW-DF2": 1.0}, {"member": "2.5 per nm², or 1/4 for each (1×1) cell of the unreconstructed face", "r²SCAN+rVV10": 1.95, "RPBE": 2.04, "rev-vdW-DF2": 1.83}, {"member": "4.9 per nm², or 1/2 for each (1×1) cell of the unreconstructed face", "note": "Its own record lists a doubt.", "r²SCAN+rVV10": 2.77, "RPBE": 2.84, "rev-vdW-DF2": 2.52}, {"member": "7.4 per nm², or 3/4 for each (1×1) cell of the unreconstructed face", "note": "Its own record lists a doubt.", "r²SCAN+rVV10": 2.83, "RPBE": 2.84, "rev-vdW-DF2": 2.53}, {"member": "9.8 per nm², or 1 for each (1×1) cell of the unreconstructed face", "note": "Its own record lists a doubt.", "r²SCAN+rVV10": 2.84, "RPBE": 2.8, "rev-vdW-DF2": 2.5}, {"member": "14.7 per nm², or 3/2 for each (1×1) cell of the unreconstructed face", "note": "Its own record lists a doubt.", "r²SCAN+rVV10": 2.32, "RPBE": 2.4, "rev-vdW-DF2": 2.1}], "agreement": {"margin": 0.03, "all methods": {"on_each_member's_sign": {"agree": 6, "disagree": 0}, "on_each_pair's_order": {"agree": 12, "disagree": 1, "too_close_to_tell": 2}}, "RPBE against r²SCAN+rVV10": {"on_each_member's_sign": {"agree": 6, "disagree": 0}, "on_each_pair's_order": {"agree": 12, "disagree": 1, "too_close_to_tell": 2}, "mean_difference": 0.0483, "mean_absolute_difference_as_percent_of_the_mean_size": 2.7, "mean_absolute_difference_in_changes_between_members_as_percent_of_their_mean_size": 7.2}, "rev-vdW-DF2 against r²SCAN+rVV10": {"on_each_member's_sign": {"agree": 6, "disagree": 0}, "on_each_pair's_order": {"agree": 12, "disagree": 0, "too_close_to_tell": 3}, "mean_difference": -0.212, "mean_absolute_difference_as_percent_of_the_mean_size": 9.2, "mean_absolute_difference_in_changes_between_members_as_percent_of_their_mean_size": 17.1}}}, {"quantity": "the energy to take off HfBr(g), in eV", "methods_and_checks": ["r²SCAN+rVV10. Each value is one local removal from the lowest structure that a search found, with ligands from within 5 Å. What stays behind was only relaxed, so a value is an upper bound, and can jump by several eV between members with the atom that was within reach and how well its hole heals. All the methods share those structures, so their agreement doesn't make such a jump a trend in etching. None has been checked against a measurement. RPBE and rev-vdW-DF2 are single points on the r²SCAN+rVV10 structures and lattice, and of those only rev-vdW-DF2 has dispersion. The cell keeps the untreated lattice, so a modified layer can be strained. Energies have no zero-point, thermal or spin–orbit terms, and none is a barrier."], "members": [{"member": "1.2 per nm², or 1/8 for each (1×1) cell of the unreconstructed face", "note": "Bonds cut: 5 Hf–N. It had 1 of its 1 ligand already.", "r²SCAN+rVV10": 8.77, "RPBE": 7.29, "rev-vdW-DF2": 8.53}, {"member": "2.5 per nm², or 1/4 for each (1×1) cell of the unreconstructed face", "note": "Bonds cut: 5 Hf–N. It had 1 of its 1 ligand already.", "r²SCAN+rVV10": 8.54, "RPBE": 7.03, "rev-vdW-DF2": 8.35}, {"member": "4.9 per nm², or 1/2 for each (1×1) cell of the unreconstructed face", "note": "Bonds cut: 5 Hf–N. It had 1 of its 1 ligand already. Its own record lists a doubt.", "r²SCAN+rVV10": 8.39, "RPBE": 6.66, "rev-vdW-DF2": 8.22}, {"member": "7.4 per nm², or 3/4 for each (1×1) cell of the unreconstructed face", "note": "Bonds cut: 5 Hf–N. It had 1 of its 1 ligand already. Its own record lists a doubt.", "r²SCAN+rVV10": 7.87, "RPBE": 5.74, "rev-vdW-DF2": 7.69}, {"member": "9.8 per nm², or 1 for each (1×1) cell of the unreconstructed face", "note": "Bonds cut: 5 Hf–N. It had 1 of its 1 ligand already. Its own record lists a doubt.", "r²SCAN+rVV10": 7.35, "RPBE": 5.02, "rev-vdW-DF2": 7.22}], "agreement": {"margin": 0.03, "all methods": {"on_each_member's_sign": {"agree": 5, "disagree": 0}, "on_each_pair's_order": {"agree": 10, "disagree": 0}}, "RPBE against r²SCAN+rVV10": {"on_each_member's_sign": {"agree": 5, "disagree": 0}, "on_each_pair's_order": {"agree": 10, "disagree": 0}, "mean_difference": -1.84, "mean_absolute_difference_as_percent_of_the_mean_size": 22.4, "mean_absolute_difference_in_changes_between_members_as_percent_of_their_mean_size": 66.1}, "rev-vdW-DF2 against r²SCAN+rVV10": {"on_each_member's_sign": {"agree": 5, "disagree": 0}, "on_each_pair's_order": {"agree": 10, "disagree": 0}, "mean_difference": -0.182, "mean_absolute_difference_as_percent_of_the_mean_size": 2.2, "mean_absolute_difference_in_changes_between_members_as_percent_of_their_mean_size": 6.8}}}, {"quantity": "the energy to take off HfBr₄(g), in eV", "methods_and_checks": ["r²SCAN+rVV10. Each value is one local removal from the lowest structure that a search found, with ligands from within 5 Å. What stays behind was only relaxed, so a value is an upper bound, and can jump by several eV between members with the atom that was within reach and how well its hole heals. All the methods share those structures, so their agreement doesn't make such a jump a trend in etching. None has been checked against a measurement. RPBE and rev-vdW-DF2 are single points on the r²SCAN+rVV10 structures and lattice, and of those only rev-vdW-DF2 has dispersion. The cell keeps the untreated lattice, so a modified layer can be strained. Energies have no zero-point, thermal or spin–orbit terms, and none is a barrier."], "members": [{"member": "4.9 per nm², or 1/2 for each (1×1) cell of the unreconstructed face", "note": "Bonds cut: 5 Hf–N and 4 Hf–Br. It had none of its 4 ligands, and took 4 from other atoms. Its own record lists a doubt.", "r²SCAN+rVV10": 7.13, "RPBE": 4.52, "rev-vdW-DF2": 6.42}, {"member": "7.4 per nm², or 3/4 for each (1×1) cell of the unreconstructed face", "note": "Bonds cut: 5 Hf–N and 4 Hf–Br. It had 2 of its 4 ligands, and took 2 from other atoms. Its own record lists a doubt.", "r²SCAN+rVV10": 5.25, "RPBE": 1.87, "rev-vdW-DF2": 4.7}, {"member": "9.8 per nm², or 1 for each (1×1) cell of the unreconstructed face", "note": "Bonds cut: 5 Hf–N and 4 Hf–Br. It had 1 of its 4 ligands, and took 3 from other atoms. Its own record lists a doubt.", "r²SCAN+rVV10": 2.84, "RPBE": -1.17, "rev-vdW-DF2": 2.45}, {"member": "14.7 per nm², or 3/2 for each (1×1) cell of the unreconstructed face", "note": "Bonds cut: 4 Hf–Br and 2 Hf–N. It had 4 of its 4 ligands already. Its own record lists a doubt.", "r²SCAN+rVV10": 6.92, "RPBE": 3.53, "rev-vdW-DF2": 6.22}], "agreement": {"margin": 0.03, "all methods": {"on_each_member's_sign": {"agree": 3, "disagree": 1}, "on_each_pair's_order": {"agree": 6, "disagree": 0}}, "RPBE against r²SCAN+rVV10": {"on_each_member's_sign": {"agree": 3, "disagree": 1}, "on_each_pair's_order": {"agree": 6, "disagree": 0}, "mean_difference": -3.35, "mean_absolute_difference_as_percent_of_the_mean_size": 60.5, "mean_absolute_difference_in_changes_between_members_as_percent_of_their_mean_size": 29.0}, "rev-vdW-DF2 against r²SCAN+rVV10": {"on_each_member's_sign": {"agree": 4, "disagree": 0}, "on_each_pair's_order": {"agree": 6, "disagree": 0}, "mean_difference": -0.587, "mean_absolute_difference_as_percent_of_the_mean_size": 10.6, "mean_absolute_difference_in_changes_between_members_as_percent_of_their_mean_size": 7.6}}}]}